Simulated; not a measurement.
{"formula": "Cs3PmAc2Te6", "space_group": "C2/m", "property": "effective masses", "method": {"name": "r²SCAN+rVV10 without spin–orbit coupling or phonons, as the bare bands' conductivity masses, averaged over each edge's carriers at 300 K", "program": "Our DFT code and BoltzTraP2 26.3.1", "known_error": "We have no test with 4f electrons in the core, and in our tests against HSE06 with spin–orbit coupling, r²SCAN's mean masses were 8% off for the electrons of 12 semiconductors and 13% off for the holes of nine, which were mostly too light."}, "notes": ["A carrier's mass is the harmonic mean over directions.", "The distance to the next band is the least at one k-point, among the states within 0.1 eV of the edge.", "Spin–orbit coupling on its heavy atoms can change the masses markedly.", "Real 4f levels, which are left out, can lie within the gap, and then take the place of a band edge.", "Coordinates of k are in the reciprocal axes of the conventional cell.", "The remaining notes are on the crystal's structure and ground state.", "Pm is calculated as trivalent, with its 4f electrons held in the core, so their moment and levels are left out. Its PAW file is pslibrary's, regenerated with an added f projector that was set by agreement with VASP.", "The gap in r²SCAN+rVV10 is typically 20 to 30% too narrow, by our tests.", "With spin–orbit coupling a gap in r²SCAN+rVV10 is usually too narrow, so it needn't be nearer the real one than the gap without.", "The ground state's values with spin–orbit coupling are our DFT code's without it, plus the changes that VASP finds in r²SCAN, since our DFT code can't add it with our PAW files that hold 4f electrons in the core."], "caution": "The crystal's structure or ground state is in some doubt; see the notes after the results.", "values": {"electron_mass_mₑ": 0.5, "electron_masses_by_direction_mₑ": {"along b": 0.45, "at 4° from a": 0.46, "at 4° from the normal to the ab plane": 0.63}, "electron_density_of_states_mass_mₑ": 1.2, "effective_density_of_conduction_states_at_300_K_per_cm3": 3.3e+19, "conduction_bottom_at": "zone-boundary point k = (0, 1, 0)", "distance_to_the_next_conduction_band_eV": 0.26, "hole_mass_mₑ": 0.82, "hole_masses_by_direction_mₑ": {"along a": 0.6, "along b": 0.61, "normal to the ab plane": 2.7}, "hole_density_of_states_mass_mₑ": 1.4, "effective_density_of_valence_states_at_300_K_per_cm3": 4.3e+19, "valence_top_at": "Γ", "distance_to_the_next_valence_band_eV": 0.0}, "structure": {"cell": {"a": 8.278, "b": 14.336, "c": 9.3, "beta": 107.28}, "sites": [["Cs", "2a", 0, 0, 0], ["Cs", "4g", 0, 0.3298, 0], ["Pm", "2d", 0, 0.5, 0.5], ["Ac", "4h", 0, 0.1663, 0.5], ["Te", "4i", 0.2474, 0, 0.7028], ["Te", "8j", 0.2272, 0.3397, 0.7011]], "relaxed_in": "r²SCAN+rVV10", "starting_structure": "a calculated one from the Alexandria database"}, "ground_state": {"method": "r²SCAN+rVV10", "program": "our DFT code", "energy_above_hull_meV_per_atom": 5, "magnetic_order_without_4f_moments": "none"}, "notes_on_the_results": {"notes": ["Two bands meet at the valence top, to within 5 meV.", "The remaining notes are on the crystal's structure and ground state.", "The ground state's band edges weren't searched for again with spin–orbit coupling, so its gap with that may be too wide."]}, "run_times": {"this_property": ["Our DFT code, r²SCAN+rVV10 single point with band energies, 6 runs (12 atoms, 3×3×3 k-mesh): from 34 s (bands at 33 k-points) to 1.9 min (bands at 259 k-points) on 16 vCPUs (Intel Xeon), summing to 8.1 min.", "BoltzTraP2, band interpolation and Boltzmann transport (12 atoms, 9 bands, 741 irreducible k-points): 22 s on 4 vCPUs (AMD EPYC).", "Together these used 2.2 vCPU-hours."]}}